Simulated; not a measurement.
{"property": "adsorption energy", "adsorbate": "Ti(NMe2)4", "adsorbate_name": "tetrakis(dimethylamido)titanium", "adsorbate_formula": "C8H24N4Ti", "surface": "a free monolayer of h-BN", "series": ["Adsorption of compounds of Ti on a free monolayer of h-BN, changing the ligands", "Adsorption of the compounds M(NMe2)4 on a free monolayer of h-BN, changing the central atom M", "Adsorption of Ti(NMe2)4 on layered materials, changing the material"], "definition": "The energy of the slab with one adsorbate, less those of the relaxed clean slab and the free adsorbate, so that a negative one means binding. It has no zero-point, thermal or spin–orbit term.", "method": "Plane-wave PAW DFT, with a dipole correction and Gaussian smearing of 0.01 eV, extrapolated to none. r²SCAN+rVV10 relaxed the slabs at a cutoff of 570 eV with the Γ point. rev-vdW-DF2, RPBE-D3, HSE06-D3 and ωB97M-V are self-consistent single points on those structures, at 510 eV (570 for ωB97M-V). D3 is the dftd3 library's, with zero damping for RPBE and Becke–Johnson damping for HSE06. The free adsorbate is in a box, at Γ, relaxed from a conformer that the learned potential OrbMol chose. The DFT code's cutoffs are the middle of a smooth edge, and its single points have its search for lower electronic states. The slab's runs have no spin, and that with the adsorbate was tested for a magnetic state.", "slab": "The sheet has the bulk crystal's lattice, and one atom is held so that it can't drift. Its cell has 25 B and 25 N, and one adsorbate on one side, which is 0.74 per nm².", "search": "The learned potential PET-MAD with D3 and another learned potential proposed poses from 240 starts and 48 further moves. DFT took a few steps in 10 trials, and went on to relax 4. The search was for the whole molecule, and didn't look for its reactions, whose products may lie much lower. Starts were put in contact, so a barrier may lie between the gas and a structure here.", "known_errors": "Against 9 measured energies of hydrocarbons, N₂ and CO on graphite or graphene, r²SCAN+rVV10 passed our check. It missed them by 0.01 eV on average (3% of their mean), and changes between like cases by 0.02 eV (7%). The other methods' errors in the energies were 6% in rev-vdW-DF2 and 6% in RPBE-D3. None of those adsorbates had Ti, so this case counts as unchecked. In 76 adsorptions of molecules on silicon and, less often, its oxide and nitride, mostly weak ones, the mean differences from our values corrected to CCSD(T) were 8% (0.05 eV) for r²SCAN+rVV10, 10% for rev-vdW-DF2, 12% for ωB97M-V, 15% for RPBE-D3 and 17% for HSE06-D3. In 70 random cases, two searches that were at least as thorough as this one differed by over 0.05 eV in five (by up to 1.2 eV, or about 50%), and in a sixth only one of them found a minimum with the molecule whole. So a lower structure is missed in a few per cent or more. In 25 cases, 1.3 to 2 times the area moved the energy by 0.02 eV on average (1%), and 0.19 at most. In 27 cases on nine crystalline faces, a slab half as thick again moved it by 0.01 eV on average (1%) and 0.08 at most, but on rutile TiO₂(110) the thickness moved it by up to 0.3 eV (12%).", "adsorption_energy_eV": {"r²SCAN+rVV10": -0.62, "rev-vdW-DF2": -0.57, "RPBE-D3": -0.61, "HSE06-D3": -0.68, "ωB97M-V": -0.74}, "agreement": "The 5 functionals agree on the sign. They span 0.17 eV, or 27% of r²SCAN+rVV10's value.", "log10_of_the_desorption_rate_per_s": {"about": "Only an estimate, which takes the binding energy for the barrier. Its prefactor of 1e16 per second is assumed, and could be off by two or three powers of ten. Each 0.1 eV of error in the energy is about another, and r²SCAN+rVV10 mostly binds too strongly, so the true rate is probably higher, and may lie outside the range. A reaction may come first.", "150 °C": {"r²SCAN+rVV10": 9, "range_over_the_functionals": [7, 9]}, "300 °C": {"r²SCAN+rVV10": 11, "range_over_the_functionals": [9, 11]}}, "in_r²SCAN+rVV10": {"geometry": {"about": "A bond here is a distance within 0.4 Å of the sum of two covalent radii, or 0.3 Å with H.", "binding": "No atom of it is within bonding distance of the surface, and it has no ordinary hydrogen bond.", "pair_that_comes_nearest_to_a_bond_ang": {"adsorbate H to surface B": 2.73}, "height_of_its_lowest_C_over_the_outermost_B_and_N_ang": 3.23, "its_most_changed_bonds_free_and_adsorbed_ang": {"Ti–N": [[1.913, 1.897], [1.913, 1.929], [1.913, 1.929], [1.913, 1.91]]}, "largest_move_in_the_slab_but_for_H_ang": {"N": 0.06}, "shortest_distance_to_its_periodic_images_ang": 5.33}, "parts_of_the_energy_eV": {"straining_the_slab": 0.0, "straining_the_adsorbate": 0.08, "between_its_periodic_images_without_the_slab": -0.01, "joining_the_two_in_those_shapes": -0.69}, "rVV10's_term_within_the_whole_eV": -0.49, "bader_charges_e": {"net_on_the_adsorbate's_atoms": 0.0}, "dipole_of_the_free_adsorbate_debye": 0.01, "shift_of_the_vacuum_level_on_adsorption_eV": -0.06, "structure": {"about": "In Å, from the slab's nearest atom, with z along the outward normal.", "cell_ang": [[12.503, 0.0, 0.0], [-6.251, 10.828, 0.0], [0.0, 0.0, 24.0]], "adsorbate": ["Ti 1.74 1.96 4.41", "C -0.43 3.23 3.25", "N 0.11 2.92 4.55", "C -0.71 3.38 5.65", "H -1.42 2.77 3.09", "H -0.53 4.31 3.08", "H 0.23 2.84 2.46", "H -0.83 4.48 5.62", "H -0.25 3.12 6.60", "H -1.72 2.95 5.61", "C 2.49 -0.76 3.56", "N 1.43 0.21 3.67", "C 0.13 -0.40 3.50", "H 2.47 -1.28 2.59", "H 3.47 -0.29 3.67", "H 2.40 -1.54 4.34", "H -0.66 0.35 3.51", "H -0.08 -1.13 4.31", "H 0.06 -0.96 2.56", "C 3.01 4.52 3.47", "N 3.11 3.09 3.65", "C 4.48 2.64 3.57", "H 1.97 4.85 3.46", "H 3.48 4.84 2.52", "H 3.53 5.07 4.27", "H 4.56 1.57 3.73", "H 4.92 2.86 2.58", "H 5.12 3.14 4.32", "C 1.97 0.46 6.97", "N 2.32 1.64 6.20", "C 3.16 2.54 6.95", "H 1.34 -0.21 6.38", "H 2.86 -0.10 7.29", "H 1.41 0.73 7.88", "H 3.42 3.41 6.36", "H 2.66 2.89 7.87", "H 4.10 2.05 7.27"], "nearest_atoms_of_the_slab": ["B 0.00 0.00 0.00", "B 1.25 2.16 -0.01", "B 2.50 4.33 -0.01", "N 1.25 3.61 -0.01", "N 3.75 3.61 -0.01", "N 1.25 -0.72 0.00", "N 0.00 1.44 0.00", "N 2.50 5.77 0.00", "N -1.25 -0.72 0.01", "B 2.50 0.00 0.00", "B 0.00 4.33 0.00", "B 3.75 2.17 0.00", "N 3.75 -0.72 0.02", "N 5.00 1.44 0.02", "B -1.25 2.17 0.01", "B 6.25 2.16 0.03", "B 5.00 4.33 0.01", "N -1.25 3.61 0.01", "N 6.25 3.61 0.02", "B 1.25 -2.17 0.01", "B 3.75 -2.17 0.03", "B 3.75 6.50 0.01", "N 2.50 -2.89 0.03", "N 5.00 5.77 0.01", "B -1.25 -2.17 0.01", "N 0.00 -2.89 0.02", "N 0.00 5.77 0.02", "N -2.50 1.44 0.03"]}}, "orbital_levels_from_the_vacuum_eV": {"about": "A thin slab's edges differ from a thick crystal's, and may be those of either face. An empty level within 1.2 eV of the vacuum is left out.", "r²SCAN+rVV10": {"clean_slab_over_the_whole_zone": {"highest_filled": -6.03}, "free_adsorbate": {"highest_filled": -4.76, "lowest_empty": -1.29}, "clean_slab_on_the_mesh": {"highest_filled": -6.44}, "with_the_adsorbate_on_the_mesh": {"highest_filled": -4.75, "lowest_empty": -1.24, "shares_of_those_on_the_adsorbate": [0.99, 0.99]}}, "HSE06": {"clean_slab_over_the_whole_zone": {"highest_filled": -6.57}, "free_adsorbate": {"highest_filled": -5.4}, "clean_slab_on_the_mesh": {"highest_filled": -7.0}, "with_the_adsorbate_on_the_mesh": {"highest_filled": -5.37, "shares_of_those_on_the_adsorbate": [0.99]}}}, "runs_below": "They are those on the slab with its adsorbate, and any that ran out of memory. The references' had like inputs, and are left out with their warnings. The first steps were stopped after six on purpose, which the DFT code can call a failure.", "run_times": ["run in the DFT code that needed more memory: 79 s on 8 vCPUs (AMD EPYC).", "relaxations with a learned potential, and not DFT (87 atoms): 33 s on one shared H100.", "search for poses with the learned potential PET-MAD-S 1.6.0 and D3 (87 atoms): 1,056 s on 16 vCPUs (Intel Xeon).", "r²SCAN+rVV10 first steps from several poses in the DFT code, 3 runs (87 atoms): 134 to 414 s each on 8 vCPUs (AMD EPYC, Intel Xeon).", "r²SCAN+rVV10 relaxation, 4 runs (87 atoms): 67 to 167 s each on 8 vCPUs (AMD EPYC, Intel Xeon).", "r²SCAN+rVV10 single point, 2 runs (87 atoms): 163 to 292 s each on 8 vCPUs (Intel Xeon).", "rev-vdW-DF2 and RPBE single points (87 atoms): 32 s on 8 vCPUs (AMD EPYC).", "HSE06 single point (87 atoms): 131 s on 8 vCPUs (AMD EPYC).", "ωB97M-V single point (87 atoms): 480 s on 8 vCPUs (Intel Xeon)."]}